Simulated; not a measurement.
{"series": "A molecule breaks one of a surface atom's bonds (the etchant: H₂O; the proton's relay: H₂O; the surface: β-Si₃N₄(0001) with 6.0 NH₂ and 6.0 NH per nm²; the site: 1; the atom's end groups: (OH); the atom's bonds to the solid: 3; the kind of bond: one to the solid)", "what_changes": "the bond", "about": "These values are gathered from the members' own records, and the series may have further members that aren't given here. A pair of members is compared in the methods that have both. The methods disagree on it if two put it in opposite orders, each by more than any stated margin, and it's otherwise too close to tell if one is within that margin. Signs are counted likewise. A percentage is null where the mean size is within the margin. Agreement between methods doesn't show that they're right.", "quantities": [{"quantity": "the barrier from the lowest earlier minimum on the surface to the saddle, in eV"}, {"quantity": "the largest rise on the whole way from the reactants to the products, any desorption included, in eV"}, {"quantity": "the saddle's energy from the gas, in eV"}, {"quantity": "the adsorption energy, in eV", "methods_and_checks": ["Plane-wave PAW DFT on slabs in VASP 6.6.1, with no zero-point terms. A learned potential proposed the structures, r²SCAN+rVV10 converged them, and any other method is a single point on those. Where 17 saddles from the same search were set against experiments, mostly for small molecules on silicon and metals, r²SCAN+rVV10's energy from the gas was off by 0.38 eV on average (70% of their mean size), and too low in 16. Against seven measured activation energies of eliminations from silanes, halodisilanes and germanes in the gas, r²SCAN+rVV10 with zero-point terms was off by 0.18 eV on average (8%), and missed our mark on the changes between like reactions (0.28 eV off, or about 100% of their mean size). On those molecules ωB97M-V (7%) and CCSD(T) (5%) met our marks. The highest step of one atom's removal didn't predict the measured activation energies of eight whole etches of Si and SiO₂, and missed our mark. Three of those, all by halogens or their atoms, had a stage for which no path to a stable product was found, and the other five were off by 0.8 eV on average (about 80%). These checks, and any counts of repeated searches, are from calculations in our DFT code, another code. The quickest 26 of 28 steps that were searched afresh in both codes had the same sort of outcome, though in one a search found only a part of the path. Their r²SCAN+rVV10 barriers and other energies differed by a mean 0.018 eV (under 2%), and by at most 0.05 eV but for two reaction energies (0.13 and 0.28 eV), whose searches probably found different products. The other 2 weren't compared. RPBE has no dispersion term, so can put a state that dispersion binds, as it does a large adsorbed molecule, far too high. The methods' agreement is therefore also counted without it. A value “on a cluster” is a hybrid's on the slab, corrected to the named method on a cluster that is cut from it, and so isn't independent of that hybrid's."], "agreement": {"margin": 0.03, "all methods but CCSD(T) on a cluster and RPBE and ωB97M-V on a cluster": {"on_each_pair's_order": {"agree": 0, "disagree": 0, "too_close_to_tell": 1}}, "all methods": {"on_each_pair's_order": {"agree": 0, "disagree": 1}}, "HSE06-D3(BJ) against r²SCAN+rVV10": {"on_each_pair's_order": {"agree": 0, "disagree": 0, "too_close_to_tell": 1}, "mean_difference": 0.1, "mean_absolute_difference_as_percent_of_the_mean_size": 8.9}, "rev-vdW-DF2 against r²SCAN+rVV10": {"on_each_pair's_order": {"agree": 0, "disagree": 0, "too_close_to_tell": 1}, "mean_difference": 0.115, "mean_absolute_difference_as_percent_of_the_mean_size": 10.2}, "CCSD(T) on a cluster against r²SCAN+rVV10": {"on_each_pair's_order": {"agree": 0, "disagree": 0, "too_close_to_tell": 1}, "mean_difference": 0.145, "mean_absolute_difference_as_percent_of_the_mean_size": 12.9}, "RPBE against r²SCAN+rVV10": {"on_each_pair's_order": {"agree": 0, "disagree": 0, "too_close_to_tell": 1}, "mean_difference": 0.75, "mean_absolute_difference_as_percent_of_the_mean_size": 66.7}, "ωB97M-V on a cluster against r²SCAN+rVV10": {"on_each_pair's_order": {"agree": 0, "disagree": 0, "too_close_to_tell": 1}, "mean_difference": 0.115, "mean_absolute_difference_as_percent_of_the_mean_size": 10.2}}}, {"quantity": "the reaction energy, in eV", "methods_and_checks": ["Plane-wave PAW DFT on slabs in VASP 6.6.1, with no zero-point terms. A learned potential proposed the structures, r²SCAN+rVV10 converged them, and any other method is a single point on those. Where 17 saddles from the same search were set against experiments, mostly for small molecules on silicon and metals, r²SCAN+rVV10's energy from the gas was off by 0.38 eV on average (70% of their mean size), and too low in 16. Against seven measured activation energies of eliminations from silanes, halodisilanes and germanes in the gas, r²SCAN+rVV10 with zero-point terms was off by 0.18 eV on average (8%), and missed our mark on the changes between like reactions (0.28 eV off, or about 100% of their mean size). On those molecules ωB97M-V (7%) and CCSD(T) (5%) met our marks. The highest step of one atom's removal didn't predict the measured activation energies of eight whole etches of Si and SiO₂, and missed our mark. Three of those, all by halogens or their atoms, had a stage for which no path to a stable product was found, and the other five were off by 0.8 eV on average (about 80%). These checks, and any counts of repeated searches, are from calculations in our DFT code, another code. The quickest 26 of 28 steps that were searched afresh in both codes had the same sort of outcome, though in one a search found only a part of the path. Their r²SCAN+rVV10 barriers and other energies differed by a mean 0.018 eV (under 2%), and by at most 0.05 eV but for two reaction energies (0.13 and 0.28 eV), whose searches probably found different products. The other 2 weren't compared. RPBE has no dispersion term, so can put a state that dispersion binds, as it does a large adsorbed molecule, far too high. The methods' agreement is therefore also counted without it. A value “on a cluster” is a hybrid's on the slab, corrected to the named method on a cluster that is cut from it, and so isn't independent of that hybrid's."], "agreement": {"margin": 0.03, "all methods but RPBE and CCSD(T) on a cluster and ωB97M-V on a cluster": {"on_each_pair's_order": {"agree": 1, "disagree": 0}}, "all methods": {"on_each_pair's_order": {"agree": 1, "disagree": 0}}, "HSE06-D3(BJ) against r²SCAN+rVV10": {"on_each_pair's_order": {"agree": 1, "disagree": 0}, "mean_difference": 0.145, "mean_absolute_difference_as_percent_of_the_mean_size": 29.3}, "rev-vdW-DF2 against r²SCAN+rVV10": {"on_each_pair's_order": {"agree": 1, "disagree": 0}, "mean_difference": 0.065, "mean_absolute_difference_as_percent_of_the_mean_size": 13.1}, "RPBE against r²SCAN+rVV10": {"on_each_pair's_order": {"agree": 1, "disagree": 0}, "mean_difference": 0.635, "mean_absolute_difference_as_percent_of_the_mean_size": 128.3}}}]}